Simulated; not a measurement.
{"formula": "LaCo2Si2", "space_group": "I4/mmm", "property": "magnetic ground state among collinear orders", "method": {"name": "r²SCAN", "program": "dft", "known_error": "On metals of V to Ni other than oxides and halides in our tests, it told rightly whether a magnet has a net moment or is an antiferromagnet in 82 of 96, made strong magnets' net moments 14% too large on average, and gave moments to 13 of 22 that have no magnetic order. Its competing phases and elements may have used one too. Put on one zero, their energies agreed within 0.13 meV per atom in nine of ten, but about one magnetic run in fifty ended in another state."}, "notes": ["The moments are spins alone, and a site's is that within a sphere whose radius is about 0.4 of its atom's shortest bond.", "r²SCAN can give a metal moments that are too large, or that the real one lacks, and can choose the wrong order."], "caution": "Some of these results are doubtful; see the notes after them.", "values": {"magnetic_order": "antiferromagnetic", "kind_of_order_is_decided_in_this_method": true, "net_moment_μB_per_formula_unit": 0.0, "site_moments_μB": {"Co": [0.77, -0.77]}, "list_of_orders": [{"order": "the ground state's order (spins opposed in half of the Co–Co pairs at 2.84 Å and none at 5.03 Å)", "energy_meV_per_magnetic_atom": -9.5}, {"order": "spins opposed in half of the Co–Co pairs at 2.84 Å and all at 5.03 Å", "energy_meV_per_magnetic_atom": -5.2}, {"order": "parallel spins (0.5 μB on Co)", "energy_meV_per_magnetic_atom": 0}, {"order": "spins opposed in none of the Co–Co pairs at 2.84 Å and all at 5.03 Å (0.6 μB on Co)", "energy_meV_per_magnetic_atom": 1.5}, {"order": "spins opposed in all of the Co–Co pairs at 2.84 Å and none at 5.03 Å", "energy_meV_per_magnetic_atom": 31}]}, "structure": {"cell": {"a": 4.017, "c": 10.055}, "sites": [["La", "2a", 0, 0, 0], ["Co", "4d", 0, 0.5, 0.25], ["Si", "4e", 0, 0, 0.3578]], "relaxed_in": "r²SCAN", "starting_structure": "a calculated one from the Materials Project"}, "measured": ["Measurements find no magnetic order, at a low temperature (quoted by Mizoguchi et al., arXiv:1103.0597, 2011)."], "ground_state": {"method": "r²SCAN", "program": "dft", "energy_above_hull_meV_per_atom": 0}, "notes_on_the_results": {"notes": ["By their coarse meshes of k-points, the list's energies can be several meV off.", "Spins are opposed in half of the Co–Co pairs at 2.84 Å and in all at 4.02 Å. The spins form alternating (110) layers, 2.8 Å apart.", "This is the lowest state found from 16 collinear starts. The list's distances and energies, per Co, are from rougher runs with fewer k-points, on one structure close to the final one. With the two compared states relaxed and with the full k-points, this state lies 11.9 meV per Co below parallel spins. The list leaves out further states, from +33 up.", "Parallel spins gain 14.5 meV per Co over the state without moments, to which they first led, when they are relaxed from the opposed order's symmetrised structure and larger moments. That shifts atoms by up to 0.03 Å, and the gain includes any tilts or other moves that come with it. The comparison of the orders is with that state.", "In its magnetic order, a distortion strains the crystal by up to 1.3%, which is averaged out in the structure that is given."]}}